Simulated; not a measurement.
{"formula": "ScAl3C3", "space_group": "P6_3/mmc", "property": "point defect", "of": {"defect": "C on Al's site", "site": ["Al", "2c", "1/3", "2/3", 0.25]}, "method": {"name": "r²SCAN supercell at one k-point, searched from several starting structures in PBEsol, corrected for its size, and set against HSE06's band edges", "program": "VASP 6.6.1, with our DFT code for the band edges and the permittivity, and pydefect 0.10.1 for the correction", "known_error": "This sort of defect wasn't checked systematically, but donors' levels deeper than 0.1 eV were 0.4 eV from measured ones on average, and anion vacancies' 0.6 eV; formation energies were 0.5 eV off for Schottky and Frenkel pairs, nearly all in halides, and a like calculation of neutral oxygen vacancies was 0.8 eV off."}, "notes": ["Only the nearest neighbours are listed, so longer bonds may be left out.", "The remaining notes are on the crystal's structure and ground state.", "In an intermetallic compound, boride, carbide or silicide of a transition metal, the gap in r²SCAN can be too wide as well as too narrow."], "caution": "Some of these results are doubtful; see the notes after them.", "structure": {"cell": {"a": 3.346, "c": 16.722}, "sites": [["Sc", "2a", 0, 0, 0], ["Al", "2c", "1/3", "2/3", 0.25], ["Al", "4f", "1/3", "2/3", 0.6295], ["C", "2d", "1/3", "2/3", 0.75], ["C", "4f", "1/3", "2/3", 0.0869]], "relaxed_in": "r²SCAN", "starting_structure": "a measured one from the Crystallography Open Database"}, "values": {"host_band_gap_eV": 0.74, "stable_charges": [1, 0], "further_charges_may_be_stable": true, "transition_levels": [{"charges": "+1/0", "above_valence_band_eV": 0.74, "below_conduction_band_eV": 0.0, "kind": "shallow donor"}], "formation_energy_with_fermi_level_at_valence_band_top_eV": {"+1": 3.08, "0": 3.83}, "formation_energy_with_fermi_level_in_mid_gap_eV": 3.46, "growth_for_these_energies": {"favours_the_defect": "most", "chemical_potentials_from_elements_at_0_K_eV": {"C": 0.0, "Al": -0.68}, "in_equilibrium_with": ["elemental C", "solid Sc₂Al₂C₃ from our own calculations"]}, "opposite_growth": {"chemical_potentials_from_elements_at_0_K_eV": {"C": -0.51, "Al": -0.01}, "in_equilibrium_with": ["solid Al₄C₃ from the Materials Project", "solid ScAl₃ from the Materials Project"], "adds_to_formation_energy_eV": 1.17}}, "ground_state": {"method": "r²SCAN", "program": "our DFT code", "energy_above_hull_meV_per_atom": 0, "magnetic_order": "none"}, "notes_on_the_results": {"notes": ["Charges from +1 to −1 were calculated, in a supercell of 126 atoms whose images lie 10.0 Å apart. There, at one mean-value k-point, away from Γ, VASP relaxed eight defect structures with PBEsol, and then, with r²SCAN, the best at each charge that the defect held. A relaxation stops, often at its first step in the second functional, once it is predicted to gain under 4 meV more in the first or 8 meV in the second, and that gain is counted. One that runs out of steps may have up to 50 meV left. The size correction (after Kumagai and Oba) uses a static permittivity of 22 to over 200 by axis. Of two sites it is on the one that is lowest at a charge of +1, by 0.52 eV in PBEsol. Its other charges were started only there, and on another site its levels may differ.", "Aligned by the mean electrostatic potential, HSE06's valence-band top lies 0.35 eV below r²SCAN's, and its conduction-band bottom 0.10 eV above r²SCAN's, whose gap is 0.29 eV with the supercell's settings. Unless it is said below, a deep level stays put while those edges move, so its depth changes by that edge's shift.", "The level (+1/0) is shallow: no deeper state of its electron was found by a search that began in PBEsol, and a hydrogen-like model with a calculated band mass of 0.39 free-electron masses binds it by under 0.01 eV.", "At a charge of +1, it has 3 C at 1.54 Å, where Al had 3 C at 1.93 Å.", "At a charge of −1 the extra electrons spread widely from each of the search's usual starting structures that settled in PBEsol, whose conduction band lies too low. So three distorted starting structures were relaxed again at a k-point where that band lies 0.28 eV higher. None gave a settled structure with those electrons localised in the gap. A DX centre isn't ruled out."]}, "run_times": {"this_property": ["Our DFT code, r²SCAN single point (14 atoms, 98 k-points): 6 s on 4 vCPUs (AMD EPYC).", "Our DFT code, HSE06 single point (14 atoms, 128 k-points): 22 s on 16 vCPUs (AMD EPYC).", "Our DFT code, r²SCAN single point with band energies (14 atoms, 162 k-points, bands at 4 k-points): 6 s on 4 vCPUs (AMD EPYC).", "Our DFT code, r²SCAN DFPT Γ-point phonons, permittivity and Born charges with their ground state (14 atoms, 128 k-points, 363-point k-mesh for the density and further k-points of its own for the field's response): 25 s on 16 vCPUs (AMD EPYC).", "Our DFT code, r²SCAN DFPT Γ-point phonons with their ground state (14 atoms, 507 k-points): 32 s on 16 vCPUs (AMD EPYC).", "pydefect, finite-size charge corrections, 7 runs: 3 to 6 s each on 4 vCPUs (AMD EPYC), summing to 32 s.", "Its runs, timed or not, include those on the perfect crystal, and any on an element, but not those behind its hull of competing phases."]}}